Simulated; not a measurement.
{"formula": "Pt2MnAl", "space_group": "I4/mmm", "property": "electric field gradients and quadrupole couplings", "method": {"name": "r²SCAN", "program": "dft", "known_error": "These runs use the DFT code's usual PAW data, as the ground state did."}, "notes": ["The gradients are for atoms at rest. Vzz is the tensor's principal value of largest size. A coupling is the size of eQVzz/h, for the isotope's tabulated quadrupole moment Q (Stone, IAEA, INDC(NDS)-0833, 2021).", "Spin–orbit coupling is left out, which can move the gradients at and beside Pt. In our tests it moved some heavy elements' by next to nothing, and Bi's in Bi₂Se₃ by over half.", "We haven't compared a gradient at Pt with measurement, so the known error doesn't cover it.", "The gradients are those of the magnetic state, whose order, uneven filling of the orbitals or slight distortion can give a site a gradient or an asymmetry that the structure's symmetry forbids. Where it makes a site's atoms differ, the largest is given. An NQR line leaves out the hyperfine field of that order, which would split it.", "The remaining notes are on the crystal's structure and ground state.", "r²SCAN can give a metal moments that are too large, or that the real one lacks, and can choose the wrong order."], "caution": "Some of these results are doubtful; see the notes after them.", "values": {"sites": {"Pt": {"Vzz_1e21_V_per_m2": -10.7, "asymmetry": 0.23, "Vzz_axis": "along c (towards a neighbouring Pt)"}, "Mn": {"Vzz_1e21_V_per_m2": 0.33, "asymmetry": 0.0, "isotope": "55Mn", "quadrupole_coupling_size_MHz": 2.67, "highest_NQR_line_MHz": 0.802}, "Al": {"Vzz_1e21_V_per_m2": -0.04, "asymmetry": 0.0, "isotope": "27Al", "quadrupole_coupling_size_MHz": 0.147, "highest_NQR_line_MHz": 0.044}}}, "structure": {"cell": {"a": 4.541, "c": 5.687}, "sites": [["Pt", "4d", 0, 0.5, 0.25], ["Mn", "2a", 0, 0, 0], ["Al", "2b", 0, 0, 0.5]], "relaxed_in": "r²SCAN", "starting_structure": "a calculated one from the Materials Project"}, "ground_state": {"method": "r²SCAN", "program": "dft", "energy_above_hull_meV_per_atom": 54, "magnetic_order": "antiferromagnetic", "kind_of_order_is_decided_in_this_method": false}, "notes_on_the_results": {"notes": ["By Löwdin's projections in the DFT code, Pt's d orbitals hold 9.11 electrons, and dxy + dx²−y² − (dxz + dyz)/2 − dz² is +0.09, with z along the axis of Vzz. These counts move charge from anions to cations, so they compare only between sites with like neighbours, and to about 0.03 electron. A positive imbalance makes Vzz more positive, but uneven p orbitals, which aren't counted, often outweigh it.", "The gradient at Pt is what is left of large parts that cancel.", "At Mn and Al, a coarser mesh of k-points may change the gradient by up to a quarter, or by 0.04 × 10²¹ V/m² where it is small.", "The remaining notes are on the crystal's structure and ground state.", "The crystal's relaxation began in space group Fm-3m with 4 atoms in the primitive cell, and didn't keep that symmetry.", "The magnetic order is undecided, since the lowest states are too close to rank with confidence."]}, "run_times": {"this_property": ["r²SCAN single point with electric field gradients (16 atoms, 800 k-points, spin-polarised): 3.4 min on 16 vCPUs (Intel Xeon).", "r²SCAN single point with electric field gradients on a coarser k-mesh as a check (16 atoms, 432 k-points, spin-polarised): 84 s on 4 vCPUs (Intel Xeon).", "r²SCAN single point (16 atoms, 1,024 k-points, spin-polarised): 35 s on 16 vCPUs (AMD EPYC).", "Together these used 69 vCPU-minutes."]}}